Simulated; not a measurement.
{"series": "CCH2CH2CCCHCHC* → CCH2CH2C* + CCHCHC* on Ir(111)", "what_changes": "the layer that covers the face", "about": "These values are gathered from the members' own records, and the series may have further members that aren't given here. A pair of members is compared in the methods that have both. The methods disagree on it if two put it in opposite orders, each by more than any stated margin, and it's otherwise too close to tell if one is within that margin. Signs are counted likewise. A percentage is null where the mean size is within the margin. Agreement between methods doesn't show that they're right.", "quantities": [{"quantity": "the top above the reactants, in eV", "methods_and_checks": ["Plane-wave PAW DFT. rev-vdW-DF2 made the structures and vibrations, from starts that learned potentials proposed, and r²SCAN+rVV10, optB88-vdW and RPBE are single points on those structures. optB88-vdW is close kin to rev-vdW-DF2, so their agreement shows little. RPBE has no dispersion, so it binds large fragments too weakly, to the slab and to each other. A star marks what is adsorbed. Energies are electronic, with no zero-point energy unless they say so. PET-MAD ran with D3 dispersion. A covered cell keeps its whole layer, and no barrier to getting through that is counted. Against 15 barriers of small molecules on Ru, Rh, Ir and NiAl, derived from measurements (three are those of functionals that match molecular beams, one of them RPBE), the mean absolute error was 0.41 eV (46% of the mean size) in rev-vdW-DF2, 0.50 (55%) in r²SCAN+rVV10, 0.35 (39%) in optB88-vdW and 0.16 (18%) in RPBE. On average rev-vdW-DF2 put the 7 from the gas 0.56 eV (77%) too low, the 5 splittings on the surface 0.29 eV (31%) too low and the 3 recombinations 0.28 eV (22%) too high. In rev-vdW-DF2, 29 differences between them of over 0.2 eV (0.87 on average) were 58% off, and 86% had the right sign. So rev-vdW-DF2 missed our pass mark (0.2 eV and 25%, with differences under 50% off and 85% right in sign). RPBE met it. Trends between faces are barely tested. No measured case had a halogen, a precursor or a large ligand, or was on Mo or a silicide. That check is of clean faces. Among spectators only two values were checked, water's binding among O on Ru and CO's barrier to burning among O on Rh (with 0.44 of a layer, against the measured 0.5), and the mean absolute error was 0.18 eV (20% of the mean size) in rev-vdW-DF2, 0.33 (37%) in r²SCAN+rVV10, 0.18 (21%) in optB88-vdW and 0.27 (30%) in RPBE. These are too few for a pass."], "members": [{"member": "none", "rev-vdW-DF2": 1.54, "r²SCAN+rVV10": 1.61, "optB88-vdW": 1.6, "RPBE": 1.59}, {"member": "N*, 4 in the cell, or 3.9 a nm²", "rev-vdW-DF2": 1.63, "r²SCAN+rVV10": 1.69, "optB88-vdW": 1.7, "RPBE": 1.67}, {"member": "O*, 6 in the cell, or 5.8 a nm²", "note": "Its own record lists doubts. ", "rev-vdW-DF2": 1.52, "r²SCAN+rVV10": 1.61, "optB88-vdW": 1.61, "RPBE": 1.53}], "agreement": {"margin": 0.05, "all methods but RPBE": {"on_each_member's_sign": {"agree": 3, "disagree": 0}, "on_each_pair's_order": {"agree": 2, "disagree": 0, "too_close_to_tell": 1}}, "all methods": {"on_each_member's_sign": {"agree": 3, "disagree": 0}, "on_each_pair's_order": {"agree": 2, "disagree": 0, "too_close_to_tell": 1}}, "r²SCAN+rVV10 against rev-vdW-DF2": {"on_each_member's_sign": {"agree": 3, "disagree": 0}, "on_each_pair's_order": {"agree": 2, "disagree": 0, "too_close_to_tell": 1}, "mean_difference": 0.0733, "mean_absolute_difference_as_percent_of_the_mean_size": 4.7, "mean_absolute_difference_in_changes_between_members_as_percent_of_their_mean_size": 27.3}, "optB88-vdW against rev-vdW-DF2": {"on_each_member's_sign": {"agree": 3, "disagree": 0}, "on_each_pair's_order": {"agree": 2, "disagree": 0, "too_close_to_tell": 1}, "mean_difference": 0.0733, "mean_absolute_difference_as_percent_of_the_mean_size": 4.7, "mean_absolute_difference_in_changes_between_members_as_percent_of_their_mean_size": 27.3}, "RPBE against rev-vdW-DF2": {"on_each_member's_sign": {"agree": 3, "disagree": 0}, "on_each_pair's_order": {"agree": 2, "disagree": 0, "too_close_to_tell": 1}, "mean_difference": 0.0333, "mean_absolute_difference_as_percent_of_the_mean_size": 2.1, "mean_absolute_difference_in_changes_between_members_as_percent_of_their_mean_size": 36.4}}}]}